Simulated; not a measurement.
{"formula": "K5Li2NdF10", "space_group": "Pnma", "property": "Bader charges", "method": {"name": "r²SCAN, with Bader's analysis of the density", "program": "our DFT code", "known_error": "In our tests on ten compounds of lanthanides with 4f in the core, our DFT code's charge on the lanthanide was 0.03 to 0.08 e higher than VASP's, and no other element's differed by more."}, "notes": ["A Bader charge is not an oxidation state: in a salt it's usually smaller, and in an alloy it also counts how the atoms share the space.", "Our own script averages the atoms' charges, and gives any maximum of the density on a bond between two like atoms of a non-metal or metalloid to those atoms.", "The remaining notes are on the crystal's structure and ground state.", "Nd is calculated as trivalent, with its 4f electrons held in the core, so their moment and levels are left out. Its PAW file is pslibrary's, regenerated with an added f projector that was set by agreement with VASP.", "The gap in r²SCAN is usually too narrow, but the 4f levels that are left out, above all Pr's and Tb's, can really lie inside a wide gap, and make the real one narrower still."], "structure": {"cell": {"a": 20.467, "b": 7.755, "c": 6.868}, "sites": [["K", "4c", 0.139, 0.25, 0.0611], ["K", "8d", 0.0433, 0.5214, 0.7472], ["K", "8d", 0.217, 0.0263, 0.5733], ["Li", "4c", 0.0777, 0.25, 0.4697], ["Li", "4c", 0.326, 0.25, 0.34], ["Nd", "4c", 0.3927, 0.25, 0.7602], ["F", "4c", 0.1263, 0.25, 0.687], ["F", "4c", 0.2397, 0.25, 0.2911], ["F", "4c", 0.2795, 0.25, 0.8082], ["F", "4c", 0.3686, 0.25, 0.106], ["F", "4c", 0.4819, 0.25, 0.5406], ["F", "4c", 0.4914, 0.25, 0.9538], ["F", "8d", 0.09, 0.0418, 0.3435], ["F", "8d", 0.148, 0.5744, 0.9945]], "relaxed_in": "r²SCAN", "starting_structure": "a measured one from the Crystallography Open Database"}, "values": {"mean_charges_e": {"K": 0.88, "Li": 0.9, "Nd": 2.39, "F": -0.86}, "mean_basin_volumes_Å3": {"K": 18.6, "Li": 2.8, "Nd": 15.6, "F": 15.9}}, "ground_state": {"method": "r²SCAN", "program": "our DFT code", "energy_above_hull_meV_per_atom": 0, "magnetic_order_without_4f_moments": "none"}, "run_times": {"this_property": ["Our DFT code, r²SCAN single point with Bader charges (72 atoms, 40 k-points): 66 s on 16 vCPUs (Intel Xeon)."]}}